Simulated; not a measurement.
{"formula": "CeV3(BO3)4", "space_group": "R32", "property": "electric field gradients and quadrupole couplings", "method": {"name": "r²SCAN+U (U = 1 eV on Ce and 1 eV on V)", "program": "dft", "known_error": "In our tests on 74 crystals, none a known magnet or with a U, 83 quadrupole couplings lay typically 10% from the measured ones, but small ones can be far off, and in four salts with nearly degenerate d orbitals Fe's Mössbauer splittings were mostly 1.6 to 3 times too large."}, "notes": ["The gradients are for atoms at rest. Vzz is the tensor's principal value of largest size. A coupling is the size of eQVzz/h, for the isotope's tabulated quadrupole moment Q (Stone, IAEA, INDC(NDS)-0833, 2021). A site's number counts its element's sites in the structure's order.", "Spin–orbit coupling is left out, which can move the gradients at and beside Ce. In our tests it moved some heavy elements' by next to nothing, and Bi's in Bi₂Se₃ by over half.", "The gradients are those of the magnetic state, whose order, uneven filling of the orbitals or slight distortion can give a site a gradient or an asymmetry that the structure's symmetry forbids. Where it makes a site's atoms differ, the largest is given. An NQR line leaves out the hyperfine field of that order, which would split it.", "The remaining notes are on the crystal's structure and ground state.", "In our tests on oxides, the gap in r²SCAN with a U missed measured ones by 0.5 eV on average, and was about as often too wide as too narrow.", "r²SCAN+U can choose the wrong magnetic order, or give one to a crystal that really has none."], "caution": "Some of these results are doubtful; see the notes after them.", "values": {"sites": {"Ce": {"Vzz_1e21_V_per_m2": null}, "V": {"Vzz_1e21_V_per_m2": 7.96, "asymmetry": 0.3, "isotope": "51V", "quadrupole_coupling_size_MHz": 10.0, "highest_NQR_line_MHz": 2.13}, "B1": {"Vzz_1e21_V_per_m2": 2.86, "asymmetry": 0.0, "Vzz_axis": "along c", "isotope": "11B", "quadrupole_coupling_size_MHz": 2.8, "highest_NQR_line_MHz": 1.4}, "B2": {"Vzz_1e21_V_per_m2": 2.77, "asymmetry": 0.1, "Vzz_axis": "at 88° to its shortest bond (to O)", "isotope": "11B", "quadrupole_coupling_size_MHz": 2.72, "highest_NQR_line_MHz": 1.36}, "O1": {"Vzz_1e21_V_per_m2": -5.67, "asymmetry": 0.87, "isotope": "17O", "quadrupole_coupling_size_MHz": 3.51, "highest_NQR_line_MHz": 0.948}, "O2": {"Vzz_1e21_V_per_m2": -7.76, "asymmetry": 0.57, "isotope": "17O", "quadrupole_coupling_size_MHz": 4.8, "highest_NQR_line_MHz": 1.37}, "O3": {"Vzz_1e21_V_per_m2": -6.02, "asymmetry": 0.86, "isotope": "17O", "quadrupole_coupling_size_MHz": 3.73, "highest_NQR_line_MHz": 1.01}}}, "structure": {"cell": {"a": 9.636, "c": 7.657}, "sites": [["Ce", "3a", 0, 0, 0], ["V", "9d", 0.5536, 0, 0], ["B", "3b", 0, 0, 0.5], ["B", "9e", 0.444, 0, 0.5], ["O", "9e", 0.5877, 0, 0.5], ["O", "9e", 0.8565, 0, 0.5], ["O", "18f", 0.0269, 0.2164, 0.1864]], "relaxed_in": "r²SCAN+U (U = 1 eV on Ce and 1 eV on V)", "starting_structure": "a calculated one from the Alexandria database"}, "ground_state": {"method": "r²SCAN+U", "program": "dft", "energy_above_hull_meV_per_atom": 19, "magnetic_order": "antiferromagnetic"}, "notes_on_the_results": {"notes": ["In 10²¹ V/m², Vzz comes out as −5.24 (asymmetry 0.00) at Ce. That isn't given as a value, since the f shell may be partly filled, and this calculation can't be relied on for which of its orbitals are filled.", "By Löwdin's projections, B1's p orbital along the axis of Vzz holds 0.49 electrons, and the two across it 0.63 each on average; B2's p orbital along the axis of Vzz holds 0.51 electrons, and the two across it 0.64 each on average. These counts move charge from anions to cations, so they compare only between sites with like neighbours, and to about 0.03 electron. In our tests an imbalance of under 0.2 electron followed the gradient poorly.", "Where the asymmetry is near 1, Vzz's sign and axis say little.", "The remaining notes are on the crystal's structure and ground state.", "The electrons with a U may settle in several states, and this is the lowest that a search found in this cell."]}, "run_times": {"this_property": ["r²SCAN+U single point with electric field gradients, 2 runs (40 atoms, 108 k-points, spin-polarised): 34 s to 4.2 min each on 16 vCPUs (AMD EPYC).", "r²SCAN+U single point (40 atoms, 108 k-points, spin-polarised): 7.6 min on 16 vCPUs (Intel Xeon).", "Together these used 3.3 vCPU-hours."]}}